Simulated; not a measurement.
{"formula": "AgCu2GeS4", "space_group": "I-42m", "property": "optical response and colour of a metal", "method": {"name": "r²SCAN", "program": "dft", "known_error": "In our tests on 21 metals, its reflectance near 633 nm missed the measured one by 4 percentage points in the median, but by 19 to 28 in copper, TiN and AuAl₂, and in an earlier test by 38 in VN."}, "notes": ["The spectrum is that of independent particles, without local fields or spin–orbit coupling. The free electrons' damping isn't calculated, but taken as 0.1 eV. The transitions between bands are smeared by 0.1 eV, and their lifetimes, which would smooth peaks and dips, are left out.", "A reflectance is a flat surface's at normal incidence, and the colour is that of its mirror reflection in daylight. They and ε are means over polarisations. The film is free-standing and has that mean ε, and the sunlight is AM1.5G. The sphere is far smaller than the wavelength, and a value for a range is a mean over photon energy.", "r²SCAN puts the filled d bands of Cu too high, so any transitions from them begin too low, in a true metal by some tenths of an eV.", "The lowest plasmon is taken as the first energy at which ε₁ rises through zero with an ε₂ under 2, or under 5 if that zero is sharp. The strongest peak of energy loss can lie far higher."], "caution": "The crystal's structure or ground state is in some doubt; see the notes after the results.", "structure": {"cell": {"a": 5.481, "c": 10.279}, "sites": [["Ag", "2a", 0, 0, 0], ["Cu", "4d", 0, 0.5, 0.25], ["Ge", "2b", 0, 0, 0.5], ["S", "8i", 0.2296, 0.2296, 0.3669]], "relaxed_in": "r²SCAN", "starting_structure": "a calculated one from the Alexandria database"}, "values": {"unscreened_plasma_energy_of_free_electrons_eV": 2.49, "least_unscreened_plasma_energy_over_polarisations_eV": 2.33, "polarisation_of_plasmon_and_onset": "none, as they are those of the mean ε", "lowest_plasmon_eV": 1.32, "interband_onset_eV": null, "width_of_clear_window_above_plasmon_eV": 0.0, "reflectance_percent": {"450 nm": 20, "550 nm": 21, "633 nm": 14, "650 nm": 13}, "permittivity_at_633_nm": {"ε1": 4.7, "ε2": 0.49}, "interband_ε2": {"0.5 eV": 17, "0.75 eV": 6.1, "1 eV": 3.8, "1.25 eV": 1.6, "1.5 eV": 0.9, "2 eV": 0.4, "3 eV": 2.6, "5 eV": 7.4}, "colour_CIELAB": {"L*": 51, "a*": -10, "b*": -3, "C*": 11}, "sunlight_absorbed_by_an_opaque_piece_percent": 72, "daylight_through_a_10_nm_film_percent": 80, "width_of_hyperbolic_range_eV": 0.0, "absorption_of_a_small_sphere_in_water_um2_per_um3": {"400 to 700 nm": 5.2, "700 to 1350 nm": 16}, "mean_interband_ε2_from_800_to_2500_nm": 4.7}, "ground_state": {"method": "r²SCAN", "program": "dft", "energy_above_hull_meV_per_atom": 11, "magnetic_order": "none", "kind_of_order_is_decided_in_this_method": false}, "notes_on_the_results": {"notes": ["The free electrons' plasma energy is 2.49 eV (2.6 across c and 2.3 along c). With the transitions between bands, the lowest plasmon lies at 1.32 eV, where the mean ε₁ rises through zero and ε₂, with the free electrons' part, is 1.7. By axis, the lowest plasmons are: 1.33 eV across c and 1.30 eV along c.", "Up to 8 eV, the mean ε₂ of the transitions between bands has a local peak of 8.4 at 4.7 eV. It is already over 1 at 0.3 eV, the lowest energy that is looked at, so no onset is given. But it falls under 1 higher up. Counting only energies below 5 eV, it stays there longest from 1.46 eV, and that stretch ends at 2.26 eV. It is over 1 at the plasmon, so no clear window, in which it would stay under 1, opens there.", "Between 0.5 and 5 eV, a small sphere of it in water absorbs with its most prominent peak at 1.15 eV, where its cross-section for each volume is 39 μm² per μm³ and ε is −2.3 + 2.2i. The sphere's plasmon needs ε₁ near −3.5 and a small ε₂.", "The remaining notes are on the crystal's structure and ground state.", "The magnetic order is undecided, since the lowest states are too close to rank with confidence."]}, "run_times": {"this_property": ["r²SCAN single point with independent-particle optics (8 atoms, 432 k-points, 94 bands, k·p interpolation between the k-points): 58 s on 4 vCPUs (AMD EPYC)."]}}